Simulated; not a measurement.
{"formula": "CuGa3As2Te2", "space_group": "P-4m2", "property": "point defect", "of": {"defect": "Te vacancy"}, "method": {"name": "r²SCAN+rVV10 supercell at one k-point, searched from several starting structures in PBEsol, corrected for its size, and set against HSE06's band edges", "program": "VASP 6.6.1, with our DFT code for the band edges and the permittivity, and pydefect 0.10.1 for the correction", "known_error": "Seven anion vacancies' levels were 0.6 eV from measured ones on average; formation energies were 0.5 eV off for Schottky and Frenkel pairs, nearly all in halides, and a like calculation of neutral oxygen vacancies was 0.8 eV off."}, "notes": ["Only the nearest neighbours are listed, so longer bonds may be left out.", "The remaining notes are on the crystal's structure and ground state.", "r²SCAN+rVV10 puts Cu's and Ag's filled d levels too high, so such a compound's gap is typically 0.6 to 1.1 eV too narrow, and can close.", "With spin–orbit coupling a gap in r²SCAN+rVV10 is usually too narrow, so it needn't be nearer the real one than the gap without."], "caution": "Some of these results are doubtful; see the notes after them.", "values": {"host_band_gap_eV": 0.93, "stable_charges": [0, -1, -2], "further_charges_may_be_stable": true, "transition_levels": [{"charges": "0/-1", "above_valence_band_eV": null, "below_conduction_band_eV": null}, {"charges": "-1/-2", "above_valence_band_eV": 0.2, "below_conduction_band_eV": 0.73}], "formation_energy_with_fermi_level_at_valence_band_top_eV": {"0": null, "-1": 2.82, "-2": 3.02}, "formation_energy_with_fermi_level_in_mid_gap_eV": 2.09, "growth_for_these_energies": {"favours_the_defect": "most", "chemical_potentials_from_elements_at_0_K_eV": {"Te": -0.43}, "in_equilibrium_with": ["the phases into which the crystal would decompose, in its place", "solid CuGaTe₂ from the Materials Project", "solid Cu₃Ga from the Materials Project", "solid GaTe from the Materials Project"]}, "opposite_growth": {"chemical_potentials_from_elements_at_0_K_eV": {"Te": -0.06}, "in_equilibrium_with": ["the phases into which the crystal would decompose, in its place", "elemental As", "solid GaAs from the Materials Project", "solid CuGaTe₂ from the Materials Project", "solid CuGa₅Te₈ (structure by analogy)"], "adds_to_formation_energy_eV": 0.37}, "unpaired_electrons": {"-1": 1, "-2": 0}}, "structure": {"cell": {"a": 4.098, "c": 11.733}, "sites": [["Cu", "1a", 0, 0, 0], ["Ga", "1d", 0, 0, 0.5], ["Ga", "2f", 0.5, 0.5, 0.2653], ["As", "2g", 0, 0.5, 0.3822], ["Te", "2g", 0, 0.5, 0.8742]], "relaxed_in": "r²SCAN+rVV10", "starting_structure": "a calculated one, made by putting other elements into a structure from the Materials Project or the Crystallography Open Database and relaxing it with the learned potential PET-OMat"}, "ground_state": {"method": "r²SCAN+rVV10", "program": "our DFT code", "energy_above_hull_meV_per_atom": 16, "magnetic_order": "none"}, "notes_on_the_results": {"notes": ["Charges from +2 to −2 were calculated, in a supercell of 64 atoms whose images lie 11.6 Å apart. There, at one mean-value k-point, away from Γ, VASP relaxed 13 defect structures with PBEsol, and then, with r²SCAN+rVV10, the best at each charge that the defect held. A relaxation stops, often at its first step in the second functional, once it is predicted to gain under 4 meV more in the first or 8 meV in the second, and that gain is counted. One that runs out of steps may have up to 50 meV left. The size correction (after Kumagai and Oba) uses a static permittivity of 12.3 to 12.5 by axis, from our DFT code's perturbation theory with r²SCAN. That functional gives this crystal a direct gap of only 0.42 eV, so the permittivity is a rough one, from a coarse k-mesh that avoids the points of high symmetry.", "Aligned by the mean electrostatic potential, HSE06's valence-band top lies 0.34 eV below r²SCAN+rVV10's, and its conduction-band bottom 0.20 eV above r²SCAN+rVV10's, whose gap is 0.40 eV with the supercell's settings. These values leave out spin–orbit coupling, which narrows the ground state's gap by 0.12 eV. Unless it is said below, a deep level stays put while those edges move, so its depth changes by that edge's shift.", "The level (0/−1) isn't given: a further hole may well be held like the one before it, but this method can't show how deeply. It isn't known whether the defect can turn positive. At a charge of −1 the hole has a wide orbital made of the band's own states, so that hole's energy is counted from the valence-band top, and moves with it from r²SCAN to HSE06.", "At a charge of −1, with one unpaired electron and 85% of the atoms' spin on four Te and four Cu, one Cu atom nearby moves 1.4 Å towards the site, and then has 1 Cu at 2.41 Å, 2 Ga at 2.53 to 2.62 Å and 1 Te at 2.67 Å, while one other Cu atom moves 1.4 Å towards the site. At a charge of −2, one Cu atom nearby moves 1.4 Å towards the site, and then has 1 Cu at 2.41 Å, 2 Ga at 2.53 to 2.62 Å and 1 Te at 2.67 Å, while one other Cu atom moves 1.4 Å towards the site.", "At a charge of 0 it or the atoms near it can rearrange, but the best such structure that was found misses being stable by 0.21 eV where it comes nearest: its 2 nearest Cu (at first 2.53 Å away) move about 0.5 Å outwards, and its 2 nearest Ga (at first 2.62 Å away) move about 0.5 Å inwards.", "These energies put the crystal 16 meV per atom above its competing phases of other formulas, which is within the functional's error, so it is taken as level with them, which narrows the chemical potentials' range or fixes them.", "The following capture's numbers are only for information, and aren't settled, since a carrier has a wide orbital, which so small a cell confines. At a charge of −1 the defect can capture an electron from the conduction-band bottom, which frees 0.73 eV. The atoms then move, by 0.9 amu^½ Å in mass-weighted distance, and give 0.05 eV to phonons, so the emission peaks at 0.68 eV. They relax too little within the cell for the phonons' energy to be told from noise, but by a classical estimate the band is 0.12 eV wide at half its height at 300 K. As it came, that energy is 19 meV, for a Huang–Rhys factor of 2.9, which is only for information. The two states' parabolas cross 2.1 eV up, which is the classical barrier to capture without light. Any error in HSE06's gap passes into these energies.", "These further numbers aren't settled. By r²SCAN+rVV10's own states, at 0, −1 and −2, (0/−1) lies 0.17 eV inside the valence band. A carrier in a wide orbital is counted from its band edge there, and moves with it from r²SCAN to HSE06. The energy of so spread a hole depends on the cell. At its one k-point, the perfect crystal's highest filled level lies 0.13 eV below the valence-band top.", "These numbers aren't settled, and are only for information. With the Fermi level at the valence-band top, the formation energy came out at 2.78 eV or less at a charge of 0. A bound isn't a run's energy, but that of the next charge with a weakly bound carrier added."]}, "run_times": {"this_property": ["Our DFT code, r²SCAN single point, 2 runs (8 atoms): 11 s (50 k-points) and 14 s (196 k-points) on 4 vCPUs (AMD EPYC).", "Our DFT code, r²SCAN single point with band energies, 3 runs (8 atoms): from 11 s (147 k-points, bands at 4 k-points) to 30 s (128 k-points, bands at 85 k-points) on 4 vCPUs (AMD EPYC), summing to 54 s.", "Our DFT code, HSE06 single point with band energies (8 atoms, 147 k-points, bands at 3 k-points): 2.0 min on 16 vCPUs (AMD EPYC).", "Our DFT code, HSE06 single point (8 atoms, 147 k-points): 60 s on 16 vCPUs (AMD EPYC).", "Our DFT code, r²SCAN DFPT permittivity and Born charges with their ground state (8 atoms, 50 k-points): 6.3 min on 4 vCPUs (AMD EPYC).", "Our DFT code, r²SCAN DFPT Γ-point phonons with their ground state (8 atoms, 50 k-points): 22 min on 4 vCPUs (AMD EPYC).", "pydefect, finite-size charge corrections, 13 runs: 2 to 3 s each on 4 vCPUs, summing to 28 s.", "Its runs, timed or not, include those on the perfect crystal, and any on an element, but not those behind its hull of competing phases."]}}